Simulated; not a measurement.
{"formula": "CdMnInBr5", "space_group": "C2/c", "property": "Bader charges", "method": {"name": "r²SCAN+U+rVV10 (U = 1.7 eV on Mn), with Bader's analysis of the density", "program": "our DFT code", "known_error": "In our tests on over 100 crystals, our DFT code's and VASP's mean charges of an element differed by 0.01 e in the median, and by about 0.3 e at most, in perchlorates, where our DFT code's match a calculation with all the electrons."}, "notes": ["Sites are numbered by element in the order of the structure's list, and are given only where an element's atoms differ by 0.05 e or more.", "A Bader charge is not an oxidation state: in a salt it's usually smaller, and in an alloy it also counts how the atoms share the space.", "Our own script averages the atoms' charges, and gives any maximum of the density on a bond between two like atoms of a non-metal or metalloid to those atoms.", "The remaining notes are on the crystal's structure and ground state.", "In our tests on five chlorides and bromides, the gap in r²SCAN with a U was up to 1.5 eV too narrow.", "r²SCAN+U+rVV10 can choose the wrong magnetic order, or give one to a crystal that really has none."], "values": {"mean_charges_e": {"Cd": 1.1, "Mn": 1.31, "In": 0.77, "Br": -0.64}, "charges_of_unlike_sites_e": {"Br1": -0.57, "Br2": -0.65, "Br3": -0.66}, "mean_basin_volumes_Å3": {"Cd": 17.3, "Mn": 15.2, "In": 31.9, "Br": 37.9}}, "structure": {"cell": {"a": 9.104, "b": 12.282, "c": 9.739, "beta": 111.13}, "sites": [["Cd", "4a", 0, 0, 0], ["Mn", "4e", 0, 0.3198, 0.25], ["In", "4e", 0, 0.6509, 0.25], ["Br", "4e", 0, 0.9112, 0.25], ["Br", "8f", 0.1278, 0.2039, 0.1134], ["Br", "8f", 0.1871, 0.4307, 0.458]], "relaxed_in": "r²SCAN+U+rVV10 (U = 1.7 eV on Mn)", "starting_structure": "a calculated one from the Alexandria database"}, "ground_state": {"method": "r²SCAN+U+rVV10", "program": "our DFT code", "energy_above_hull_meV_per_atom": 72, "magnetic_order": "antiferromagnetic"}, "run_times": {"this_property": ["Our DFT code, r²SCAN+U+rVV10 single point with Bader charges (32 atoms, 48 k-points, spin-polarised): 2.0 min on 16 vCPUs (Intel Xeon)."]}}